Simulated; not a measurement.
{"formula": "CaLaCuAu", "space_group": "F-43m", "property": "Mössbauer parameters", "of": {"nucleus": "197Au"}, "method": {"name": "r²SCAN", "program": "dft", "known_error": "In our tests on ten salts, and no alloy, its splittings missed the measured ones by 0.4 mm/s on average, and by as much where they were small."}, "notes": ["The parameters are for atoms at rest. They are calculated with harder PAW data than usual. Velocities are for the γ ray of 77.3 keV.", "The line was fitted to shifts from −1.47 to +2.45 mm/s, so one outside that range may be further off.", "The values leave out spin–orbit coupling."], "structure": {"cell": {"a": 7.29}, "sites": [["Ca", "4a", 0, 0, 0], ["La", "4b", 0.5, 0.5, 0.5], ["Cu", "4c", 0.25, 0.25, 0.25], ["Au", "4d", 0.75, 0.75, 0.75]], "relaxed_in": "r²SCAN", "starting_structure": "a calculated one from the Alexandria database"}, "values": {"sites": {"Au": {"isomer_shift_mm_per_s": null, "quadrupole_splitting_mm_per_s": 0}}}, "ground_state": {"method": "r²SCAN", "program": "dft", "energy_above_hull_meV_per_atom": 60, "magnetic_order": "none"}, "notes_on_the_results": {"notes": ["At Au the isomer shift comes out as +6.77 mm/s.", "By Löwdin's projections, Au's d orbitals hold 9.61 electrons. These counts move charge from anions to cations, so they compare only between sites with like neighbours, and to about 0.03 electron.", "The isomer shift is against a source in Pt, from the density at the nucleus by a straight line that is fitted to the measured shifts of 12 sites. It misses those by nearly a fifth of their range, so the shift isn't given as a value."]}, "run_times": {"this_property": ["r²SCAN single point with electric field gradients, 2 runs (4 atoms, 800 eV cutoff): 45 s (16×16×16 k-mesh) and 1.7 min (22×22×22 k-mesh) on 4 vCPUs (AMD EPYC).", "r²SCAN single point (4 atoms, 13×13×13 k-mesh): 15 s on 4 vCPUs (AMD EPYC).", "Together these used 11 vCPU-minutes."]}}